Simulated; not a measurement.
{"what": "The passage of one Rh atom through monolayer 1H-TaS₂ with O in place of one S of the upper face.", "series": ["Metals through monolayer 1H-TaS₂ with O in place of one S of the upper face (the metal changes)", "Rh through openings in monolayer 1H-TaS₂ (the opening changes)", "Rh through sheets with O in place of one chalcogen of the upper face (the sheet changes)"], "method": "Plane-wave PAW DFT in our DFT code, with a smooth cutoff about 540 eV, Gaussian smearing of 0.1 eV, a dipole correction and a search for lower electronic states at each minimum and top. Structures, and every value that names no other method, are from rev-vdW-DF2 on a shifted 2×2 k-mesh, at its own lattice constant. The values of r²SCAN+rVV10, RPBE are single points at those structures, and not their own minima or saddles. RPBE has no dispersion. In our tests r²SCAN+rVV10 made cells of this sheet magnetic with no guest, which is probably false and makes that method's values noisy. Each value under energies includes the change that rev-vdW-DF2 gave on a shifted 4×4 k-mesh. The periodic cell is neutral, with one guest, and the sheet free-standing, with no substrate, metal film or field. Energies are static, with no zero-point or thermal terms, and with collinear spin and no spin–orbit coupling.", "search": "The learned potential PET-MAD-S 1.6 proposed the structures: it dropped the atom on up to ten spots of each face (or of one, where they're alike) and put it at 16 random places in the sheet, all within 2.5 Å of the defect's middle, and relaxed 14 ways through, of which 3 had their minima relaxed in DFT. The minima and tops given here were then relaxed in rev-vdW-DF2, with every atom free and the cell fixed, the tops by a climbing elastic band. The atom was also dropped into the widest channel, and straight over the potential's best landing, in rev-vdW-DF2 itself. The path is the lowest over all those hops, which may be joined through copies by symmetry. Hops that looked far lower than the highest weren't climbed. No search was made for a path on which one of the sheet's atoms goes on in the guest's place, so a lower route may exist. Bands were split at their relaxed dips, which then count as stops.", "lab_check": "The barriers are unchecked, as we found no measured one for a metal's passage through a known opening. Against related measurements, mostly on supported sheets or bulk crystals, r²SCAN+rVV10 missed two of our marks. Taking a top under the free atom's energy plus 0.3 eV as passable, it gave 4 of 5 reported outcomes (3 of them inferred with DFT's help), but not the only one that was blocked, Au at bilayer silica. For K on graphene it gave a binding 46% (0.46 eV) stronger, and a height just over 7% lower, than those on graphite, against marks of 25% and 7%. It met our marks on 6 bond lengths in graphene's holes (1.2% off on average; 4 are EXAFS fits of N-doped carbon powders) and on adatoms' sites and magnetism (5 of 6 right, but not Co's site).", "known_errors": "The search can miss a lower path or minimum. A second one, with other random starts and twice the effort, moved 5 of 58 random cases' barriers by over 0.1 eV: one down by 0.4 eV (53%), and four up by 8 to 14%. Another learned potential led DFT to a barrier over 0.1 eV lower in 2 of 27 (by 4 to 5%), and to such a deeper minimum in 1 of 28 (by 7% of its binding). Cells about twice as large moved 10 barriers by 0.05 eV on average (1.5% of their mean, but 45% of the smallest), and their binding energies by up to 7%, though the cases that depend most on the k-mesh weren't among them. In 4 cases VASP, on the same structures, differed by up to 0.02 eV in the barrier (at most 8%) and up to 0.13 eV in the binding energy (29% of that one).", "definitions": "A minimum counts if the guest has pulled none of the sheet's atoms from its place and lies within 3.3 Å of the defect's axis, or else only where no other was found. A landing is the lowest such one that an atom dropped from that side relaxed into, which can lie within the sheet, or at which the proposed paths stopped at over 2.1 Å from the middle on that side, if the way from there has the same top. A barrier is the path's top over that landing, so it leaves out the energy to get away again afterwards. The binding energy is the free atom's and the empty sheet's, less that of the deepest minimum that counts, which needn't lie on the path. A height is over the sheet's middle plane, as that lies about the atom. The solid metal is fcc Rh. Where the atom slides on from such a landing, over humps of under 0.1 eV, to a minimum that still lies over 0.2 Å on its side, that is the landing instead.", "empty_sheet": {"cell": "Ta16O1S31", "unstrained_lattice_constant_A": 3.325, "faces_are_alike": false, "widest_straight_channel_radius_to_the_nuclei_A": 1.86, "cell_moment_muB": {"rev-vdW-DF2": 0.0, "r²SCAN+rVV10": 0.16, "RPBE": 0.0}, "work_function_of_the_upper_face_eV": 6.12, "about": "This is the lowest form that was found from starts near the plain cut. One whose atoms have hopped to other sites could be lower.", "largest_move_as_the_opening_relaxed_A": 0.2}, "free_atom_moment_muB": {"rev-vdW-DF2": 3.0, "r²SCAN+rVV10": 3.0, "RPBE": 3.0}, "outcome": "From above the atom can stop at a height of 1.9 Å, but a way that never rises more than 0.1 eV above that leads on to a minimum that is 0.26 eV lower, in rev-vdW-DF2 on the coarser k-mesh. So that minimum is taken as the landing.", "energies": {"barrier_from_above_eV": {"rev-vdW-DF2": 2.27, "r²SCAN+rVV10": 2.36, "RPBE": 2.4}, "barrier_from_below_eV": {"rev-vdW-DF2": 2.57, "r²SCAN+rVV10": 2.73, "RPBE": 2.72}, "binding_energy_eV": {"rev-vdW-DF2": 5.57, "r²SCAN+rVV10": 5.14, "RPBE": 4.43}, "top_over_the_free_atom_eV": {"rev-vdW-DF2": -2.33, "r²SCAN+rVV10": -1.68, "RPBE": -1.06}, "top_over_the_deepest_minimum_eV": {"rev-vdW-DF2": 3.24, "r²SCAN+rVV10": 3.46, "RPBE": 3.37}, "deepest_minimum_over_the_solid_metal_eV": {"rev-vdW-DF2": 0.54}, "top_over_the_solid_metal_eV": {"rev-vdW-DF2": 3.78}, "deepest_minimum_over_an_adatom_on_the_perfect_sheet_eV": {"rev-vdW-DF2": -0.91, "r²SCAN+rVV10": -1.17, "RPBE": -0.93}, "top_over_an_adatom_on_the_perfect_sheet_eV": {"rev-vdW-DF2": 2.33, "r²SCAN+rVV10": 2.29, "RPBE": 2.44}}, "rates": {"about": "log₁₀ of the passages a second of an atom at the upper landing, by Arrhenius's law with an assumed, and not calculated, attempt frequency of 10¹³ per second. It leaves out getting away on the far side, and the atom's leaving by easier ways.", "at_100_C": {"rev-vdW-DF2": -17.7, "r²SCAN+rVV10": -18.9, "RPBE": -19.4, "spread_in_decades": 1.8}, "at_400_C": {"rev-vdW-DF2": -4.0, "r²SCAN+rVV10": -4.7, "RPBE": -5.0, "spread_in_decades": 1.0}}, "landing_from_above": {"nearest_neighbours_A": {"O": [2.13], "S": [2.24, 2.44, 2.56], "Ta": [2.5, 2.93, 3.03]}, "guest_hirshfeld_moment_muB": 0.0, "guest_bader_charge_e": 0.2, "sheet_bonds_opened": ["S–Ta from 2.48 to 3.85 Å"], "largest_move_of_a_sheet_atom_A": 0.8, "cell_moment_muB": {"rev-vdW-DF2": 0.0, "r²SCAN+rVV10": 0.67, "RPBE": 0.0}, "work_function_of_the_upper_face_eV": 5.84}, "landing_from_below": {"nearest_neighbours_A": {"S": [2.23, 2.24, 2.26], "Ta": [2.68, 2.69, 2.72]}, "guest_hirshfeld_moment_muB": 0.0, "guest_bader_charge_e": -0.12, "largest_move_of_a_sheet_atom_A": 0.4, "cell_moment_muB": {"rev-vdW-DF2": 0.0, "r²SCAN+rVV10": 0.99, "RPBE": 0.0}, "work_function_of_the_upper_face_eV": 5.99}, "top_of_the_path": {"nearest_neighbours_A": {"O": [2.27], "Ta": [2.41, 2.53, 2.63], "S": [2.42, 2.46, 2.49]}, "guest_hirshfeld_moment_muB": 0.0, "guest_bader_charge_e": -0.01, "sheet_bonds_opened": ["S–Ta from 2.48 to 4.01 Å", "S–Ta from 2.47 to 3.64 Å"], "largest_move_of_a_sheet_atom_A": 0.83, "cell_moment_muB": {"rev-vdW-DF2": 0.0, "r²SCAN+rVV10": 0.01, "RPBE": 0.0}, "work_function_of_the_upper_face_eV": 5.93, "energy_of_bending_the_sheet_alone_eV": 3.55}, "structures": {"about": "Cartesian positions in Å, from rev-vdW-DF2, of the guest and of 24 of the sheet's atoms about its way.", "cell": [[13.302, 0.0, 0.0], [-6.651, 11.52, 0.0], [0.0, 0.0, 17.0]], "empty": ["Ta -1.56 0.92 -0.04", "O 0.02 -0.03 0.97", "S 0.00 0.00 -1.77", "Ta -3.33 3.86 0.03", "S -1.64 2.83 1.54", "S -1.69 2.88 -1.56", "Ta -0.03 -1.82 -0.04", "S 1.62 -2.82 1.55", "S 1.64 -2.88 -1.55", "Ta 1.55 0.95 -0.03", "S 3.25 0.01 1.54", "S 3.32 0.02 -1.54", "Ta 0.03 3.80 -0.02", "S 1.65 2.83 1.56", "S 1.69 2.87 -1.58", "S 0.00 5.75 1.53", "S -0.01 5.76 -1.55", "Ta 3.33 -1.94 -0.01", "Ta 3.31 3.86 0.02", "S -3.26 0.00 1.53", "S -3.33 0.02 -1.54", "Ta -3.29 -1.94 -0.02", "S -1.62 -2.84 1.56", "S -1.64 -2.90 -1.58"], "landing_from_above": ["Rh -0.77 1.49 1.63", "Ta -1.50 0.66 -0.61", "O 0.06 -0.24 0.72", "S 0.19 -0.14 -2.03", "Ta -3.36 3.92 0.14", "S -1.74 3.47 2.01", "S -1.72 2.93 -1.40", "Ta 0.03 -2.05 -0.23", "S 1.63 -2.84 1.47", "S 1.76 -2.98 -1.67", "Ta 1.64 0.81 -0.07", "S 3.25 -0.05 1.57", "S 3.38 0.02 -1.61", "Ta -0.08 3.96 0.21", "S 1.39 2.60 1.75", "S 1.57 2.85 -1.38", "S 0.04 5.92 1.67", "S 0.01 5.72 -1.49", "Ta 3.34 -1.90 -0.06", "Ta 3.27 3.86 0.10", "S -2.97 0.19 1.40", "S -3.47 -0.03 -1.77", "Ta -3.24 -1.89 -0.09", "S -1.60 -2.83 1.46", "S -1.70 -3.00 -1.68"], "landing_from_below": ["Rh -0.01 1.92 -1.92", "Ta -1.67 0.84 -0.13", "O 0.00 0.07 0.79", "S 0.00 -0.34 -1.98", "Ta -3.30 3.86 0.06", "S -1.58 2.79 1.45", "S -1.94 3.02 -1.75", "Ta 0.01 -1.83 -0.03", "S 1.63 -2.80 1.59", "S 1.66 -2.95 -1.51", "Ta 1.68 0.83 -0.13", "S 3.25 0.02 1.56", "S 3.38 -0.02 -1.63", "Ta 0.01 3.92 -0.09", "S 1.58 2.78 1.45", "S 1.94 3.01 -1.74", "S 0.00 5.73 1.57", "S 0.00 5.82 -1.60", "Ta 3.30 -1.90 -0.01", "Ta 3.30 3.86 0.06", "S -3.25 0.02 1.56", "S -3.38 -0.02 -1.62", "Ta -3.30 -1.90 0.00", "S -1.63 -2.79 1.59", "S -1.65 -2.95 -1.51"], "top_of_the_path": ["Rh -0.19 1.94 0.93", "Ta -1.57 0.45 -0.59", "O -0.02 -0.30 0.61", "S 0.07 -0.30 -2.21", "Ta -3.38 3.95 0.37", "S -1.70 3.39 2.14", "S -1.57 2.82 -0.91", "Ta 0.02 -2.13 -0.35", "S 1.60 -2.82 1.38", "S 1.74 -3.11 -1.77", "Ta 1.58 0.54 -0.43", "S 3.12 0.03 1.35", "S 3.45 -0.06 -1.83", "Ta 0.06 4.32 0.62", "S 1.65 3.20 2.05", "S 1.62 2.86 -1.11", "S 0.01 6.30 1.88", "S -0.01 5.77 -1.32", "Ta 3.29 -1.97 -0.20", "Ta 3.31 3.92 0.25", "S -3.12 0.02 1.27", "S -3.51 -0.11 -1.87", "Ta -3.27 -2.02 -0.22", "S -1.60 -2.83 1.38", "S -1.71 -3.11 -1.79"]}, "run_times": ["relaxation with rev-vdW-DF2 in our DFT code (3 atoms): 9 s on 8 vCPUs (AMD EPYC).", "starting structures, relaxed by the learned potential PET-MAD-S 1.6 (48 atoms): 43 s on 4 vCPUs (AMD EPYC).", "rev-vdW-DF2 relaxations in our DFT code, with searches for lower electronic states, 28 runs (48 to 49 atoms): 152 to 1,055 s each on 16 vCPUs (AMD EPYC, Intel Xeon).", "a search for resting places and paths, by the learned potential PET-MAD-S 1.6 (49 atoms): 1,697 s on 8 vCPUs (AMD EPYC).", "rev-vdW-DF2 climbing elastic band in our DFT code, with a search for lower electronic states at its top, 10 runs (49 atoms): 606 to 1,815 s each on 16 vCPUs (AMD EPYC, Intel Xeon, Intel Xeon Platinum 8488C).", "single points in our DFT code, with searches for lower electronic states, by rev-vdW-DF2, r²SCAN+rVV10, RPBE, 6 runs (1 to 49 atoms): 77 to 3,091 s each on 16 vCPUs (AMD EPYC, AMD EPYC 9755).", "single points in our DFT code, with searches for lower electronic states, by rev-vdW-DF2 (48 atoms): 336 s on 16 vCPUs (AMD EPYC 9755).", "rev-vdW-DF2 relaxation of the solid metal in our DFT code (1 atoms): 11 s on 8 vCPUs (AMD EPYC)."]}